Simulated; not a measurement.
{"formula": "(C4N2S6F4)(AsF6)2", "space_group": "P-1", "property": "relaxed structure and formation energy", "method": {"name": "r²SCAN+rVV10", "program": "dft", "known_error": "On crystals of molecules or chains in our tests, it missed measured formation enthalpies by 0.07 eV per atom and volumes by 3% on average; but in 131 F-rich crystals, r²SCAN+rVV10, mostly without a U, made every volume smaller than the measured one, by 6% on average. Its competing phases and elements may have used any of our builds. Put on one zero, their energies agreed within 0.13 meV per atom in nine of ten, but about one magnetic run in fifty ended in another state."}, "notes": ["The hull is built from a list of measured and predicted phases of these elements, in the same method. Most of those were relaxed by a learned potential and then loosely by DFT, which in a few left the potential's cell as it was.", "The cohesive energy is relative to free atoms, and not to free molecules.", "A label such as C1 counts that element's sites, in the structure's order.", "Our list of phases has no other structure of this formula, so none was compared."], "caution": "Some of these results are doubtful; see the notes after them.", "structure": {"cell": {"a": 6.52, "b": 7.329, "c": 9.435, "alpha": 102.79, "beta": 97.33, "gamma": 106.64}, "sites": [["C", "2i", 0.0129, 0.311, 0.3229], ["C", "2i", 0.0536, 0.6147, 0.5317], ["As", "2i", 0.4517, 0.2077, 0.7716], ["N", "2i", 0.0733, 0.6625, 0.7974], ["S", "2i", -0.0001, 0.2682, 0.0492], ["S", "2i", 0.2132, 0.1981, 0.3336], ["S", "2i", 0.2527, 0.1634, 0.1197], ["F", "2i", -0.0141, 0.7002, 0.4313], ["F", "2i", 0.2097, 0.2222, 0.8298], ["F", "2i", 0.2713, 0.6556, 0.5523], ["F", "2i", 0.2963, 0.0518, 0.6026], ["F", "2i", 0.3094, 0.8142, 0.281], ["F", "2i", 0.4248, 1.0022, 0.8424], ["F", "2i", 0.3965, 0.6402, 0.0558], ["F", "2i", 0.4737, 0.4109, 0.7031]], "relaxed_in": "r²SCAN+rVV10", "before_relaxation": {"source": "a measured one from the Crystallography Open Database", "space_group": "P-1", "cell": {"a": 6.531, "b": 7.566, "c": 9.605, "alpha": 100.96, "beta": 96.89, "gamma": 107.44}, "sites": [["C", "2i", 0.0204, 0.3249, 0.3287], ["C", "2i", 0.0543, 0.6094, 0.532], ["As", "2i", 0.4433, 0.1974, 0.7763], ["N", "2i", 0.0559, 0.6447, 0.7886], ["S", "2i", 0.0208, 0.2876, 0.0634], ["S", "2i", 0.2086, 0.2045, 0.3421], ["S", "2i", 0.2529, 0.1737, 0.1355], ["F", "2i", 0.0007, 0.699, 0.4344], ["F", "2i", 0.2154, 0.2278, 0.8343], ["F", "2i", 0.2702, 0.6473, 0.5572], ["F", "2i", 0.2841, 0.0593, 0.6161], ["F", "2i", 0.3308, 0.841, 0.2762], ["F", "2i", 0.3974, 0.9997, 0.8477], ["F", "2i", 0.4026, 0.6678, 0.0604], ["F", "2i", 0.4882, 0.3915, 0.7059]]}}, "values": {"formation_energy_eV_per_atom": -1.341, "energy_above_hull_meV_per_atom": 122, "cohesive_energy_eV_per_atom": 3.98, "band_gap_eV": 0.93, "gap_is_direct": true, "least_direct_gap_eV": 0.93, "density_g_per_cm3": 2.91, "volume_Å3_per_atom": 13.75, "magnetic_order": "none", "dimensions_of_bonding": 0, "is_polar": false, "nearest_neighbours_Å": {"C–N": 1.28, "C–F": 1.34, "N–S": 1.6, "As–F": 1.73, "C–S": 1.74, "S–S": 2.04}, "neighbours": {"C1": "1 N at 1.28 Å, 1 C at 1.52 Å (N–C–C 120°) and 1 S at 1.74 Å", "C2": "2 F at 1.34 Å (110° apart) and 2 C at 1.52 and 1.56 Å", "As": "6 F at 1.73 to 1.76 Å [AsF₆ octahedron]", "N": "1 C at 1.28 Å and 1 S at 1.60 Å (C–N–S 121°)", "S1": "1 N at 1.60 Å and 1 S at 2.10 Å (N–S–S 101°)", "S2": "1 C at 1.74 Å and 1 S at 2.04 Å (C–S–S 98°)", "S3": "2 S at 2.04 and 2.10 Å (96° apart)", "F1 and F3": "1 C at 1.34 Å", "F2, F4, F5, F6, F7 and F8": "1 As at 1.73 to 1.76 Å"}, "lowest_mixture_of_other_formulas": [{"formula": "CF4", "space_group": "C2/c", "share_of_atoms": 0.417, "formation_energy_eV_per_atom": -2.036, "structure_is_from": "the Materials Project"}, {"formula": "AsF3", "space_group": "Pna2_1", "share_of_atoms": 0.267, "formation_energy_eV_per_atom": -2.296, "structure_is_from": "the Materials Project"}, {"formula": "S", "share_of_atoms": 0.2}, {"formula": "N2", "space_group": "P4_2/mnm", "share_of_atoms": 0.067, "formation_energy_eV_per_atom": -0.047, "structure_is_from": "the Materials Project"}, {"formula": "C", "share_of_atoms": 0.05}], "energy_above_that_mixture_meV_per_atom": 122}, "measured": ["Measured at 173 K: a = 6.531 Å, b = 7.566 Å, c = 9.605 Å, α = 100.96°, β = 96.89° and γ = 107.44° (Decken et al., Inorganic Chemistry, 2007; COD 4333217). The relaxed volume is 5.5% smaller. In the measured cell, the relaxed fractional coordinates put every atom within 0.23 Å of its measured place.", "Measured: volume 14.55 Å³/atom (173 K, diffraction)."], "notes_on_the_results": {"notes": ["DFT reaches this structure both by itself and after a learned potential has taken the relaxation's first steps. No distortion of lower symmetry was looked for, except any that an order of spins or orbitals brings, so the crystal may be unstable against one.", "Its volume ends 6% smaller than in the measured structure from which it began. The calculation leaves out thermal and zero-point expansion.", "The strongest bonds, judged by their lengths, form separate C₄N₂S₆F₄ and AsF₆ groups, and the shortest contact between those is S–F at 2.64 Å.", "The formation energy is relative to graphite, grey As, N₂ molecules, orthorhombic S₈ and F₂ molecules.", "No moments survive from a start with parallel spins.", "The band gap is direct, at the zone-boundary point k = (0.5, 0, −0.5). Here k is in the reciprocal axes of the conventional cell.", "In our tests on crystals of molecules, so narrow a gap in r²SCAN+rVV10 was typically 25 to 40% narrower than HSE06's, which may itself be too narrow."]}, "run_times": {"relaxation_and_ground_state": ["The learned potential PET-MAD, first guess at the structure, which DFT may not use (30 atoms): 19 s on 4 vCPUs (AMD EPYC).", "r²SCAN+rVV10 single point, 2 runs (30 atoms, spin-polarised): 15 s (24 k-points) and 19 s (36 k-points) on 16 vCPUs (Intel Xeon).", "r²SCAN+rVV10 relaxation, 4 runs (30 atoms): from 18 s (36 k-points, 7 steps) to 63 s (60 k-points, 13 steps) on 16 vCPUs (Intel Xeon), summing to 2.6 min.", "r²SCAN+rVV10 single point with band energies, 2 runs (30 atoms, 60 k-points): 16 s (bands at 46 k-points) and 31 s (bands at 189 k-points) on 16 vCPUs (Intel Xeon).", "Together these used 65 vCPU-minutes."]}}